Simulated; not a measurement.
{"material": "monolayer α-In₂Se₃ (octahedral In down) on Pb(111)", "family": "contacts to monolayer semiconductors", "design": {"channel": "octa-down-In2Se3", "contact": "Pb", "face": null}, "system": "monolayer α-In₂Se₃ (octahedral In down) on Pb(111)", "channel": "α-In₂Se₃ (octahedral In down)", "contact": "Pb", "contact_structure": "fcc", "contact_face": "(111)", "method": "One unstrained sheet on a slab of the contact, relaxed in r²SCAN+rVV10 by our DFT code, with 0.1 eV of Gaussian smearing, from a structure that the learned potential PET-MAD had chosen and relaxed. The Fermi level and the electrostatic potential are from r²SCAN+rVV10 single points in our DFT code. The work of separation is from r²SCAN+rVV10 single points on the whole and its two parts, in our DFT code. The free sheet's HSE06 band edges, from our DFT code, with corrections for spin–orbit coupling and the k-mesh from r²SCAN+rVV10 in VASP 6.6.1 (our patched build), are placed by the electrostatic potential at the sheet's innermost atoms. The values are the cells' weighted mean. The sheet can shift the work function even of this contact's underside, so that is taken from a single point on each bare slab, with the contact's atoms left in place, in r²SCAN+rVV10 in our DFT code. The change in the vacuum level is counted from that bare underside too, so it includes any change that the sheet makes by moving the contact's top atoms.", "check_against_measurements": {"summary": "Against published spectra of 18 monolayers on clean conductors (such as those of Bruix et al.), hole barriers were 0.20 eV off (root mean square, and 0.64 at worst), and the change from one channel to another 0.13 eV off, while three monolayer transistors' electron barriers (Xing et al. and Liu et al.) were 0.16 to 0.63 eV under the calculated ones. The change from one contact to another is much less sure: in those spectra it was 0.23 eV off, no better than predicting no change (0.20), and in devices, mostly of thicker flakes that were calculated as one sheet, it was 0.34 eV off against 0.42, a gain that rests on one laboratory's series, with only 5 of 14 large calculated changes measured at half their size or more. One more measured contact gave no result, as its relaxation didn't settle. A later comparison, with one spectrum each of MoSSe, WSSe, PtTe₂, phosphorene, arsenene and PbI₂ (such as that of Sakano et al.), was worse: their hole barriers were 0.38 eV off (0.73 for phosphorene), and a change of channel 0.41 eV, against 0.73 for predicting none. Beyond those, only the dichalcogenides of Mo and W, PtSe₂, InSe and GaSe were compared. The other properties, the metallic compounds and most of the other contacts weren't.", "properties": {"electron barrier": {"bar": "missed, with an error of 0.23 eV in a change of contact in spectra, against 0.20 for predicting no change, though it met the bar in devices and, over all the spectra, for a change of channel", "least_change_taken_as_resolved": "0.45 eV"}, "hole barrier": {"bar": "missed, with an error of 0.23 eV in a change of contact in spectra, against 0.20 for predicting no change, though it met the bar in devices and, over all the spectra, for a change of channel", "least_change_taken_as_resolved": "0.45 eV"}}, "failed": {"a barrier's change between two contacts, against spectra": "an error in a change of 0.23 eV, against a bar of 0.40 and 0.20 for predicting no change, though it beat that against devices"}}, "limits": "This is an ideal, clean and static contact to an undoped sheet, unlike a metal that is evaporated straight onto one. The free sheet's edges are moved rigidly, which leaves out the contact's screening of the gap and the mixing of their states. Barriers read from transistors can be far lower. Only pure Fe, Co and Ni have spin, and no charge density wave is looked for, though a contact's free top layer can relax into one. A thin slab's work function and the change in its vacuum level swing with its thickness, and the sheet can settle differently on each slab. Here the two slabs' changes are 0.20 eV apart (5.2% of the work function).", "notes": ["its edges are moved with the potential at its middle, so once carriers enter a band that lies on one side, the barriers can be off by about 0.3 eV"], "definitions": "The electron barrier is the sheet's conduction edge less the Fermi level, and the hole barrier the Fermi level less its valence edge. The spacing is between the two facing planes of atoms. The work of separation parts the two without letting either relax.", "free_sheet": {"structure": "α", "lattice_A": [4.028, 4.028], "ionisation_energy_eV": 6.893, "electron_affinity_eV": 5.355}, "values": {"electron_barrier_eV": null, "hole_barrier_eV": null, "work_function_of_slab_underside_eV": 3.804, "vacuum_level_change_on_adding_sheet_eV": 0.016, "rigid_work_of_separation_J_per_m2": 0.55, "spacing_between_outer_planes_A": 3.035}, "cells": [{"contact_thickness": "4 planes", "contact_strains": [-0.0042, -0.0042], "area_A2": 42.15, "weight": 0.5, "values": {"electron_barrier_eV": null, "hole_barrier_eV": null, "work_function_of_slab_underside_eV": 3.875, "vacuum_level_change_on_adding_sheet_eV": -0.083, "rigid_work_of_separation_J_per_m2": 0.469, "spacing_between_outer_planes_A": 3.143}, "largest_force_eV_per_A": 0.038, "structure_from_learned_potential": {"cell_A": [[0.0, 6.976, 0.0], [-6.042, -3.488, 0.0], [0.0, 0.0, 32.549]], "symbols": ["Se", "In", "Se", "In", "Se", "Se", "In", "Se", "In", "Se", "Se", "In", "Se", "In", "Se", "Pb", "Pb", "Pb", "Pb", "Pb", "Pb", "Pb", "Pb", "Pb", "Pb", "Pb", "Pb", "Pb", "Pb", "Pb", "Pb"], "positions_A": [[-4.824, -0.299, 25.549], [-4.827, 2.027, 24.327], [-4.833, 2.03, 21.789], [-2.826, 0.873, 20.163], [-4.83, -0.304, 18.776], [-0.799, -0.299, 25.547], [-0.8, 2.028, 24.327], [-0.799, 2.026, 21.789], [1.213, 0.861, 20.154], [-0.805, -0.302, 18.794], [-2.812, 3.192, 25.547], [-2.814, 5.516, 24.316], [-2.812, 5.517, 21.78], [-0.8, 4.337, 20.154], [-2.818, 3.185, 18.775], [-0.001, 3.496, 15.64], [-3.013, 1.76, 15.623], [0.004, 0.007, 15.681], [-3.006, -1.727, 15.64], [-5.035, 1.744, 12.829], [-2.014, 3.488, 12.829], [-5.035, -1.744, 12.829], [-2.014, 0.0, 12.829], [-4.028, 3.488, 9.774], [-1.007, 5.232, 9.774], [-4.028, 0.0, 9.774], [-1.007, 1.744, 9.774], [-3.021, -1.744, 7.0], [0.0, 0.0, 7.0], [-3.021, 1.744, 7.0], [0.0, 3.488, 7.0]]}, "structure_after_dft": {"cell_A": [[0.0, 6.976, 0.0], [-6.042, -3.488, 0.0], [0.0, 0.0, 32.549]], "symbols": ["Se", "In", "Se", "In", "Se", "Se", "In", "Se", "In", "Se", "Se", "In", "Se", "In", "Se", "Pb", "Pb", "Pb", "Pb", "Pb", "Pb", "Pb", "Pb", "Pb", "Pb", "Pb", "Pb", "Pb", "Pb", "Pb", "Pb"], "positions_A": [[-4.826, -0.295, 25.527], [-4.824, 2.028, 24.301], [-4.833, 2.029, 21.774], [-2.822, 0.877, 20.134], [-4.832, -0.3, 18.745], [-0.798, -0.301, 25.526], [-0.798, 2.027, 24.305], [-0.798, 2.026, 21.776], [1.217, 0.865, 20.128], [-0.801, -0.294, 18.761], [-2.813, 3.19, 25.529], [-2.814, 5.514, 24.296], [-2.814, 5.518, 21.764], [-0.801, 4.344, 20.127], [-2.815, 3.19, 18.737], [-0.015, 3.485, 15.606], [-3.024, 1.73, 15.595], [0.032, 0.002, 15.62], [-3.004, -1.729, 15.597], [-5.035, 1.744, 12.774], [-2.014, 3.488, 12.774], [-5.035, -1.744, 12.774], [-2.014, 0.0, 12.774], [-4.028, 3.488, 9.87], [-1.007, 5.232, 9.87], [-4.028, 0.0, 9.87], [-1.007, 1.744, 9.87], [-3.021, -1.744, 7.088], [0.0, 0.0, 7.088], [-3.021, 1.744, 7.088], [0.0, 3.488, 7.088]]}}, {"contact_thickness": "5 planes", "contact_strains": [-0.0042, -0.0042], "area_A2": 42.15, "weight": 0.5, "values": {"electron_barrier_eV": null, "hole_barrier_eV": null, "work_function_of_slab_underside_eV": 3.732, "vacuum_level_change_on_adding_sheet_eV": 0.115, "rigid_work_of_separation_J_per_m2": 0.631, "spacing_between_outer_planes_A": 2.927}, "largest_force_eV_per_A": 0.01, "structure_from_learned_potential": {"cell_A": [[0.0, 6.976, 0.0], [-6.042, -3.488, 0.0], [0.0, 0.0, 35.389]], "symbols": ["Se", "In", "Se", "In", "Se", "Se", "In", "Se", "In", "Se", "Se", "In", "Se", "In", "Se", "Pb", "Pb", "Pb", "Pb", "Pb", "Pb", "Pb", "Pb", "Pb", "Pb", "Pb", "Pb", "Pb", "Pb", "Pb", "Pb", "Pb", "Pb", "Pb", "Pb"], "positions_A": [[-5.103, 4.461, 28.389], [-5.103, 6.785, 27.161], [-5.106, 6.796, 24.621], [-3.089, 5.603, 23.033], [-5.099, 4.463, 21.607], [-1.072, 4.46, 28.389], [-1.076, 6.785, 27.164], [-1.072, 6.795, 24.624], [0.924, 5.631, 22.98], [-1.086, 4.46, 21.602], [-3.088, 7.947, 28.389], [-3.09, 10.276, 27.169], [-3.09, 10.261, 24.629], [-1.068, 9.12, 22.983], [-3.089, 7.941, 21.636], [0.015, 3.487, 18.512], [-3.012, 1.72, 18.586], [0.011, 0.009, 18.522], [-3.01, -1.761, 18.46], [-5.035, 1.744, 15.677], [-2.014, 3.488, 15.677], [-5.035, -1.744, 15.677], [-2.014, 0.0, 15.677], [-4.028, 3.488, 12.769], [-1.007, 5.232, 12.769], [-4.028, 0.0, 12.769], [-1.007, 1.744, 12.769], [-3.021, -1.744, 9.776], [0.0, 0.0, 9.776], [-3.021, 1.744, 9.776], [0.0, 3.488, 9.776], [-2.014, 0.0, 7.0], [-5.035, -1.744, 7.0], [-2.014, 3.488, 7.0], [-5.035, 1.744, 7.0]]}, "structure_after_dft": {"cell_A": [[0.0, 6.976, 0.0], [-6.042, -3.488, 0.0], [0.0, 0.0, 35.389]], "symbols": ["Se", "In", "Se", "In", "Se", "Se", "In", "Se", "In", "Se", "Se", "In", "Se", "In", "Se", "Pb", "Pb", "Pb", "Pb", "Pb", "Pb", "Pb", "Pb", "Pb", "Pb", "Pb", "Pb", "Pb", "Pb", "Pb", "Pb", "Pb", "Pb", "Pb", "Pb"], "positions_A": [[-5.101, 4.465, 28.263], [-5.104, 6.789, 27.032], [-5.107, 6.787, 24.493], [-3.085, 5.595, 22.901], [-5.096, 4.455, 21.442], [-1.076, 4.462, 28.262], [-1.069, 6.786, 27.032], [-1.067, 6.785, 24.494], [0.928, 5.623, 22.848], [-1.078, 4.454, 21.437], [-3.085, 7.946, 28.259], [-3.09, 10.276, 27.037], [-3.088, 10.249, 24.501], [-1.063, 9.113, 22.846], [-3.088, 7.936, 21.485], [0.076, 3.461, 18.528], [-3.018, 1.828, 18.546], [-0.082, -0.011, 18.53], [-3.026, -1.755, 18.506], [-5.035, 1.744, 15.697], [-2.014, 3.488, 15.697], [-5.035, -1.744, 15.697], [-2.014, 0.0, 15.697], [-4.028, 3.488, 12.865], [-1.007, 5.232, 12.865], [-4.028, 0.0, 12.865], [-1.007, 1.744, 12.865], [-3.021, -1.744, 9.955], [0.0, 0.0, 9.955], [-3.021, 1.744, 9.955], [0.0, 3.488, 9.955], [-2.014, 0.0, 7.227], [-5.035, -1.744, 7.227], [-2.014, 3.488, 7.227], [-5.035, 1.744, 7.227]]}}], "notes_on_the_results": {"why_null": "Values of electron_barrier_eV and hole_barrier_eV that aren't known to be sound are left out.", "notes": ["the sheet is polar, so its ionisation energy and affinity are those of the side that faces the contact; on the free sheet's far side the vacuum level differs from that side's by −1.36 eV, in r²SCAN+rVV10"]}, "run_times": ["starting structure from the learned potential PET-MAD, 2 runs (31 to 35 atoms): 16 to 18 s each on 16 vCPUs (Intel Xeon).", "r²SCAN+rVV10 relaxation in our DFT code, 2 runs (31 to 35 atoms): 93 to 224 s each on 16 vCPUs (AMD EPYC, Intel Xeon).", "r²SCAN+rVV10 single point in our DFT code, 2 runs (31 to 35 atoms): 70 to 96 s each on 16 vCPUs (AMD EPYC).", "r²SCAN+rVV10 single points on the whole and its two parts in our DFT code, 2 runs (31 to 35 atoms): 71 to 249 s each on 16 vCPUs (AMD EPYC, Intel Xeon).", "single point in r²SCAN+rVV10, in our DFT code, 2 runs (16 to 20 atoms): 60 to 133 s each on 8 vCPUs (AMD EPYC, Intel Xeon)."]}